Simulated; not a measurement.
{"formula": "C12H28N6NiO6", "space_group": "P-1", "property": "Bader charges", "method": {"name": "r²SCAN+rVV10, with Bader's analysis of the density", "program": "our DFT code", "known_error": "In our tests on over 100 crystals, our DFT code's and VASP's mean charges of an element differed by 0.01 e in the median, and by about 0.3 e at most, in perchlorates, where our DFT code's match a calculation with all the electrons."}, "notes": ["Sites are numbered by element in the order of the structure's list, and are given only where an element's atoms differ by 0.05 e or more.", "A Bader charge is not an oxidation state: in a salt it's usually smaller, and in an alloy it also counts how the atoms share the space.", "Our own script averages the atoms' charges, and gives any maximum of the density on a bond between two like atoms of a non-metal or metalloid to those atoms.", "The remaining notes are on the crystal's structure and ground state.", "Without a U, the gap in r²SCAN+rVV10 of a compound with moments on an open d shell can be several times too narrow.", "r²SCAN+rVV10 can choose the wrong magnetic order, or give one to a crystal that really has none."], "caution": "The crystal's structure or ground state is in some doubt; see the notes after the results.", "values": {"mean_charges_e": {"N": -0.59, "H": 0.09, "Ni": 1.15, "C": 0.37, "O": -0.78}, "charges_of_unlike_sites_e": {"N1": -1.06, "N2": -1.13, "N3": 0.42, "H1": 0.04, "H2": 0.03, "H3": 0.44, "H4": 0.05, "H5": 0.01, "H6": 0.05, "H7": 0.03, "H8": 0.42, "H9": 0.03, "H10": 0.1, "H11": 0.03, "H12": 0.01, "H13": 0.04, "H14": 0.03, "C1": 0.29, "C2": 0.51, "C3": 0.3, "C4": 0.46, "C5": 0.31, "C6": 0.35, "O1": -1.12, "O2": -0.6, "O3": -0.62}, "mean_basin_volumes_Å3": {"N": 9.3, "H": 5.7, "Ni": 9.7, "C": 7.4, "O": 15.1}}, "structure": {"cell": {"a": 7.087, "b": 7.847, "c": 8.232, "alpha": 94.35, "beta": 113.47, "gamma": 99.64}, "sites": [["N", "2i", 0.1335, 0.2607, 0.2011], ["N", "2i", 0.1951, 0.1209, 0.8948], ["N", "2i", 0.2383, 0.8835, 0.1556], ["H", "2i", 0.0648, 0.4894, 0.2964], ["H", "2i", 0.0778, 0.3988, 0.9869], ["H", "2i", 0.1074, 0.1539, 0.774], ["H", "2i", 0.1538, 0.6575, 0.8765], ["H", "2i", 0.1742, 0.8577, 0.6659], ["H", "2i", 0.1641, 0.6424, 0.5763], ["H", "2i", 0.1417, 0.0343, 0.4406], ["H", "2i", 0.2874, 0.0418, 0.8775], ["H", "2i", 0.3106, 0.498, 0.1791], ["H", "2i", 0.3666, 0.1661, 0.6238], ["H", "2i", 0.3966, 0.3694, 0.9414], ["H", "2i", 0.4035, 0.3828, 0.4351], ["H", "2i", 0.4133, 0.1744, 0.3446], ["H", "2i", 0.4703, 0.2451, 0.117], ["Ni", "1a", 0, 0, 0], ["C", "2i", 0.0122, 0.6495, 0.7539], ["C", "2i", 0.0744, 0.7256, 0.6141], ["C", "2i", 0.2144, 0.3721, 0.0956], ["C", "2i", 0.2323, 0.1685, 0.4993], ["C", "2i", 0.31, 0.2499, 0.3711], ["C", "2i", 0.3355, 0.2815, 0.0146], ["O", "2i", 0.1049, 0.2699, 0.5441], ["O", "2i", 0.2284, 0.8027, 0.2773], ["O", "2i", 0.3937, 0.8847, 0.1191]], "relaxed_in": "r²SCAN+rVV10", "starting_structure": "a measured one from the Crystallography Open Database"}, "ground_state": {"method": "r²SCAN+rVV10", "program": "our DFT code", "energy_above_hull_meV_per_atom": 266, "magnetic_order": "ferromagnetic", "kind_of_order_is_decided_in_this_method": false}, "notes_on_the_results": {"notes": ["The remaining notes are on the crystal's structure and ground state.", "The magnetic order is undecided, since the lowest states are too close to rank with confidence. The spins lie 7.1 Å or more apart and hardly couple, so they would be paramagnetic at all but the lowest temperatures.", "The gap depends on the order: in r²SCAN+rVV10 and on the same k-points, another state, with opposed spins and no net moment, has a gap that is 0.12 eV wider."]}, "run_times": {"this_property": ["Our DFT code, r²SCAN+rVV10 single point with Bader charges (53 atoms, 120 k-points, spin-polarised): 3.0 min on 16 vCPUs (Intel Xeon)."]}}